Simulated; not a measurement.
{"formula": "LaPt", "space_group": "Cmcm", "property": "orbital make-up of the electronic states", "method": {"name": "r²SCAN, with Löwdin's projections of the states", "program": "our DFT code", "known_error": "In our tests on 61 crystals, our DFT code and VASP agreed within 0.05 eV on a centre and 1 point on a share nine times in ten, but another choice of orbitals often changes a share by 10 to 60% of itself, and typically moves a centre by 0.1 eV, or by 0.3 for an early metal's d and 0.7 for a metal's p."}, "notes": ["Our DFT code projects the states on free atoms' orbitals, made orthogonal by Löwdin's method, and our own script averages over energy, so counts and shares are approximate.", "A shell's centre is the mean energy of the middle 80% of its filled states, over all its element's atoms, and its marks are the means around their 10% and 90% points. Its count includes its share of the bonds, so a formally empty shell has one too.", "Energies are from the Fermi level, and states are counted down to −12 eV, or −17 for La 5d. A shell may have gaps between its marks, so its centre is a mean and needn't be a level. Weight in a distant band can pull a mark far out, and the centre too.", "Densities of states are of both spins, and are converged to about 5%, except beside narrow peaks and in dips. Those at the Fermi level are averaged over about 0.1 eV, so beside a steep edge they take in its tail.", "The rest of the states lies in shells that aren't named, such as most elements' outer s, or in no orbital, as between the atoms. Most metals' empty p shells aren't projected on, so their neighbours' counts and shares take in part of that weight.", "The d shell of La is wide enough to take in part of the neighbours' states, so its weight in the filled states and at the Fermi level can be too high.", "The f shell of La is empty in the free atom, so its count is mixed in from other states, and its weight in the filled states and at the Fermi level depends much on the projection.", "These states are calculated without spin–orbit coupling, which would split Pt 5d."], "values": {"filled_shells": {"La 5d": {"electrons_per_atom": 2.1, "centre_eV": -2.74, "lower_mark_eV": -4.8, "upper_mark_eV": -0.3}, "La 4f": {"electrons_per_atom": 0.2, "centre_eV": -2.53, "lower_mark_eV": -4.2, "upper_mark_eV": -0.3}, "Pt 5d": {"electrons_per_atom": 8.9, "centre_eV": -3.38, "lower_mark_eV": -4.4, "upper_mark_eV": -2.5}}, "states_at_the_fermi_level_per_eV_per_atom": 0.74, "mean_states_per_eV_per_atom_in_ranges_from_the_fermi_level": {"−1.5 to 0 eV": 0.33, "−0.3 to 0 eV": 0.67, "0 to 0.3 eV": 0.8, "0 to 1.5 eV": 0.86}, "shares_at_the_fermi_level_percent": {"La 5d": 62, "Pt 5d": 8, "La 4f": 6, "the rest": 24}, "states_at_the_fermi_level_per_eV_per_atom_of_its_element": {"La 5d": 0.92, "La 4f": 0.093, "Pt 5d": 0.12}}, "structure": {"cell": {"a": 3.988, "b": 11.177, "c": 4.541}, "sites": [["La", "4c", 0, 0.1352, 0.25], ["Pt", "4c", 0, 0.4081, 0.25]], "relaxed_in": "r²SCAN", "starting_structure": "a calculated one from the Materials Project"}, "ground_state": {"method": "r²SCAN", "program": "our DFT code", "energy_above_hull_meV_per_atom": 0, "magnetic_order": "none"}, "notes_on_the_results": {"notes": ["Within 1.5 eV of the Fermi level the density of states, per eV and atom and averaged over about 0.1 eV, is highest (1.49) at the upper end of that range. Within 1.5 eV of the Fermi level it is lowest (0.038) at the lower end of that range."]}, "run_times": {"this_property": ["Our DFT code, r²SCAN single point with density of states (4 atoms, 800 k-points, 4,860-point k-mesh for the density of states): 16 s on 16 vCPUs (AMD EPYC)."]}}